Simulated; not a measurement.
{"formula": "LiCrV2O7", "space_group": "C2", "property": "electric field gradients and quadrupole couplings", "method": {"name": "r²SCAN+U (U = 1 eV on Cr and 1 eV on V)", "program": "dft", "known_error": "In our tests on 74 crystals, none a known magnet or with a U, 83 quadrupole couplings lay typically 10% from the measured ones, but small ones can be far off, and in four salts with nearly degenerate d orbitals Fe's Mössbauer splittings were mostly 1.6 to 3 times too large."}, "notes": ["The gradients are for atoms at rest. Vzz is the tensor's principal value of largest size. A coupling is the size of eQVzz/h, for the isotope's tabulated quadrupole moment Q (Stone, IAEA, INDC(NDS)-0833, 2021). A site's number counts its element's sites in the structure's order.", "The gradients are those of the magnetic state, whose order, uneven filling of the orbitals or slight distortion can give a site a gradient or an asymmetry that the structure's symmetry forbids. Where it makes a site's atoms differ, the largest is given. An NQR line leaves out the hyperfine field of that order, which would split it.", "The remaining notes are on the crystal's structure and ground state.", "In our tests on oxides, the gap in r²SCAN with a U missed measured ones by 0.5 eV on average, and was about as often too wide as too narrow.", "r²SCAN+U can choose the wrong magnetic order, or give one to a crystal that really has none."], "caution": "Some of these results are doubtful; see the notes after them.", "values": {"sites": {"Li": {"Vzz_1e21_V_per_m2": 0.168, "asymmetry": 0.69, "isotope": "7Li", "quadrupole_coupling_size_MHz": 0.163, "highest_NQR_line_MHz": 0.088}, "Cr": {"Vzz_1e21_V_per_m2": 1.42, "asymmetry": 0.22, "isotope": "53Cr", "quadrupole_coupling_size_MHz": 5.17, "highest_NQR_line_MHz": 2.6}, "V": {"Vzz_1e21_V_per_m2": 4.53, "asymmetry": 0.73, "Vzz_axis": "towards a neighbouring O", "isotope": "51V", "quadrupole_coupling_size_MHz": 5.7, "highest_NQR_line_MHz": 1.15}, "O1": {"Vzz_1e21_V_per_m2": 3.5, "asymmetry": 0.48, "isotope": "17O", "quadrupole_coupling_size_MHz": 2.17, "highest_NQR_line_MHz": 0.625}, "O2": {"Vzz_1e21_V_per_m2": 3.66, "asymmetry": 0.33, "isotope": "17O", "quadrupole_coupling_size_MHz": 2.27, "highest_NQR_line_MHz": 0.667}, "O3": {"Vzz_1e21_V_per_m2": 3.62, "asymmetry": 0.87, "isotope": "17O", "quadrupole_coupling_size_MHz": 2.24, "highest_NQR_line_MHz": 0.605}, "O4": {"Vzz_1e21_V_per_m2": -3.92, "asymmetry": 0.76, "isotope": "17O", "quadrupole_coupling_size_MHz": 2.43, "highest_NQR_line_MHz": 0.667}}}, "structure": {"cell": {"a": 6.917, "b": 8.048, "c": 4.798, "beta": 104.94}, "sites": [["Li", "2a", 0, 0, 0], ["Cr", "2a", 0, 0.3684, 0], ["V", "4c", 0.2089, 0.7234, 0.4111], ["O", "2b", 0, 0.8172, 0.5], ["O", "4c", 0.1094, 0.191, 0.275], ["O", "4c", 0.1383, 0.5378, 0.2674], ["O", "4c", 0.2382, 0.354, 0.8401]], "relaxed_in": "r²SCAN+U (U = 1 eV on Cr and 1 eV on V)", "starting_structure": "a calculated one from the Open Quantum Materials Database"}, "ground_state": {"method": "r²SCAN+U", "program": "dft", "energy_above_hull_meV_per_atom": 0, "magnetic_order": "ferromagnetic", "kind_of_order_is_decided_in_this_method": false}, "notes_on_the_results": {"notes": ["By Löwdin's projections, V's d orbitals hold 3.22 electrons, and dxy + dx²−y² − (dxz + dyz)/2 − dz² is +0.14, with z along the axis of Vzz. These counts move charge from anions to cations, so they compare only between sites with like neighbours, and to about 0.03 electron. A positive imbalance makes Vzz more positive, but uneven p orbitals, which aren't counted, often outweigh it.", "Where the asymmetry is near 1, Vzz's sign and axis say little.", "The remaining notes are on the crystal's structure and ground state.", "The magnetic order is undecided, since the lowest states are too close to rank with confidence.", "The gap depends on the order: in r²SCAN+U and on the same k-points, another state, with opposed spins and no net moment, has a gap that is 0.38 eV wider."]}, "run_times": {"this_property": ["r²SCAN+U single point with electric field gradients (11 atoms, 288 k-points, spin-polarised): 13 s on 16 vCPUs (AMD EPYC).", "r²SCAN+U single point (11 atoms, 288 k-points, spin-polarised): 15 s on 16 vCPUs (AMD EPYC).", "Together these used 7.5 vCPU-minutes."]}}